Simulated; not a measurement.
{"formula": "SrMg5Ir2", "space_group": "Immm", "property": "Mössbauer parameters", "of": {"nucleus": "193Ir"}, "method": {"name": "r²SCAN", "program": "dft", "known_error": "These runs use's own PAW data, which differ from the ground state's."}, "notes": ["Spin–orbit coupling is left out, which can move the gradients at and beside Ir. In our tests it moved some heavy elements' by next to nothing, and Bi's in Bi₂Se₃ by over half.", "Where the asymmetry is near 1, the signs and Vzz's axis say little."], "structure": {"cell": {"a": 4.304, "b": 8.054, "c": 10.208}, "sites": [["Sr", "2a", 0, 0, 0], ["Mg", "2d", 0.5, 0, 0.5], ["Mg", "8l", 0, 0.181, 0.3267], ["Ir", "4j", 0.5, 0, 0.2499]], "relaxed_in": "r²SCAN", "starting_structure": "a calculated one from the Alexandria database"}, "values": {"sites": {"Ir": {"isomer_shift_mm_per_s": 1.48, "quadrupole_splitting_mm_per_s": -0.65, "Vzz_1e21_V_per_m2": -3.77, "asymmetry": 0.9, "Vzz_axis": "along b"}}}, "ground_state": {"method": "r²SCAN", "program": "dft", "energy_above_hull_meV_per_atom": 23, "magnetic_order": "none"}, "notes_on_the_results": {"notes": ["The parameters are for atoms at rest. Velocities are for the γ ray of 73 keV. The splitting has the sign of eQVzz, for the ground level's tabulated quadrupole moment Q of +751 mb (Stone, IAEA, INDC(NDS)-0833, 2021).", "At Ir, a coarser mesh of k-points changes the quadrupole splitting by 0.03 mm/s.", "By Löwdin's projections in the DFT code, Ir's d orbitals hold 8.81 electrons, and dxy + dx²−y² − (dxz + dyz)/2 − dz² is −0.01, with z along the axis of Vzz. These counts move charge from anions to cations, so they compare only between sites with like neighbours, and to about 0.03 electron. A positive imbalance makes Vzz more positive, but uneven p orbitals, which aren't counted, often outweigh it.", "The isomer shift is against Ir metal, from the density at the nucleus by a straight line that is fitted to the measured shifts of 7 sites. So few sites make the known error itself unsure, and five of them are complex ions, which we calculated in salts of our own choice."]}, "run_times": {"this_property": ["r²SCAN single point with electric field gradients (8 atoms, 2,304 k-points): 78 s on 4 vCPUs (Intel Xeon).", "r²SCAN single point with electric field gradients on a coarser k-mesh as a check (8 atoms, 1,152 k-points): 31 s on 4 vCPUs (Intel Xeon).", "r²SCAN single point (8 atoms, 540 k-points): 22 s on 4 vCPUs (AMD EPYC).", "Together these used 8.7 vCPU-minutes."]}}